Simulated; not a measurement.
{"formula": "Sr2NiTeO6", "space_group": "I4/m", "property": "electronic permittivity and Born charges", "method": {"name": "HSE06 perturbation theory, with the ions held, on the structure from r²SCAN+U (U = 2.4 eV on Ni), in its magnetic order", "program": "dft", "known_error": "In our tests of HSE06 on 15 magnetic insulators, beside four in which it gave no value or didn't finish, the electronic permittivity was typically 6% from the measured one, and no crystal's mean error was much over 10%, except in two compounds of Eu, whose values were 20 and 51% too high."}, "notes": ["The indices and the reflectance, at normal incidence, hold well below the gap and above the vibrations, and the polarisability is by Clausius and Mossotti's relation. A single permittivity is a mean over directions, and the single index and the reflectance follow from the mean electronic permittivity. The principal indices are listed lowest first, and the birefringence is their spread.", "Tensors have x along a and y in the plane of a and b, and a Born tensor is that of the atom at its site's listed position, with a row for each direction of the field. An element's sites are numbered in the structure's order.", "The structure's stability wasn't tested in HSE06.", "The values leave out spin–orbit coupling.", "The remaining notes are on the crystal's structure and ground state.", "In our tests on oxides of divalent Mn or Ni, the gap in r²SCAN with a U was mostly too narrow, by up to 1.8 eV.", "r²SCAN+U can choose the wrong magnetic order, or give one to a crystal that really has none."], "values": {"electronic_permittivity": 3.8, "refractive_index": 1.95, "principal_refractive_indices": [1.945, 1.945, 1.961], "birefringence": 0.016, "reflectance_below_the_gap": 0.104, "electronic_polarisability_Å3_per_formula_unit": 14.3, "electronic_permittivity_tensor": [[3.78, 0, 0], [0, 3.78, 0], [0, 0, 3.85]], "born_charges_e": [{"site": "Sr", "mean": 2.55, "tensor": [[2.5, -0.04, 0], [0.04, 2.5, 0], [0, 0, 2.67]]}, {"site": "Ni", "mean": 2.48, "tensor": [[2.47, 0.14, 0], [-0.14, 2.47, 0], [0, 0, 2.5]]}, {"site": "Te", "mean": 5.08, "tensor": [[5.07, -0.23, 0], [0.23, 5.07, 0], [0, 0, 5.09]]}, {"site": "O1", "mean": -2.12, "tensor": [[-1.69, 0, 0], [0, -1.69, 0], [0, 0, -2.99]]}, {"site": "O2", "mean": -2.11, "tensor": [[-2.41, -0.57, 0], [-0.65, -2.17, 0], [0, 0, -1.74]]}]}, "structure": {"cell": {"a": 5.559, "c": 8.035}, "sites": [["Sr", "4d", 0, 0.5, 0.25], ["Ni", "2a", 0, 0, 0], ["Te", "2b", 0, 0, 0.5], ["O", "4e", 0, 0, 0.2603], ["O", "8h", 0.2179, 0.3005, 0]], "relaxed_in": "r²SCAN+U (U = 2.4 eV on Ni)", "starting_structure": "a calculated one from the Materials Project"}, "ground_state": {"method": "r²SCAN+U", "program": "dft", "energy_above_hull_meV_per_atom": 0, "magnetic_order": "antiferromagnetic"}, "run_times": {"this_property": ["HSE06 single point (20 atoms, 36 k-points, spin-polarised): 28 s on 16 vCPUs (AMD EPYC).", "HSE06 DFPT permittivity and Born charges with their ground state (20 atoms, 36 k-points, further k-points of its own for the field's response, spin-polarised): 2.7 min on 32 vCPUs (AMD EPYC).", "Together these used 94 vCPU-minutes."]}}